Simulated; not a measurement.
{"formula": "Ra3Hf2Se7", "space_group": "I4/mmm", "property": "electric field gradients and quadrupole couplings", "method": {"name": "r²SCAN+rVV10", "program": "dft", "known_error": "In our tests on 74 crystals, 83 quadrupole couplings of various elements lay typically 10% from the measured ones, and within 25% four times in five, though small ones can be far off."}, "notes": ["The gradients are for atoms at rest. Vzz is the tensor's principal value of largest size. A coupling is the size of eQVzz/h, for the isotope's tabulated quadrupole moment Q (Stone, IAEA, INDC(NDS)-0833, 2021). A site's number counts its element's sites in the structure's order.", "Spin–orbit coupling is left out, which can move the gradients at and beside Hf. In our tests it moved some heavy elements' by next to nothing, and Bi's in Bi₂Se₃ by over half.", "We haven't compared a gradient at Ra1 and Ra2 with measurement, so the known error doesn't cover it.", "The remaining notes are on the crystal's structure and ground state.", "Nearly all the compounds of Ra from which the hull is built are copies of like elements' compounds, so a missing competing phase is likelier than usual."], "caution": "The crystal's structure or ground state is in some doubt; see the notes after the results.", "values": {"sites": {"Ra1": {"Vzz_1e21_V_per_m2": 4.01, "asymmetry": 0.0}, "Ra2": {"Vzz_1e21_V_per_m2": -7.58, "asymmetry": 0.0}, "Hf": {"Vzz_1e21_V_per_m2": -2.96, "asymmetry": 0.0, "Vzz_axis": "along c (towards a neighbouring Se)", "isotope": "177Hf", "quadrupole_coupling_size_MHz": 241, "highest_NQR_line_MHz": 51.7}, "Se1": {"Vzz_1e21_V_per_m2": 6.89, "asymmetry": 0.0}, "Se2": {"Vzz_1e21_V_per_m2": -0.013, "asymmetry": 0.0}, "Se3": {"Vzz_1e21_V_per_m2": 4.62, "asymmetry": 0.6}}}, "structure": {"cell": {"a": 5.202, "c": 27.056}, "sites": [["Ra", "2a", 0, 0, 0], ["Ra", "4e", 0, 0, 0.1811], ["Hf", "4e", 0, 0, 0.4008], ["Se", "2b", 0, 0, 0.5], ["Se", "4e", 0, 0, 0.3035], ["Se", "8g", 0, 0.5, 0.095]], "relaxed_in": "r²SCAN+rVV10", "starting_structure": "a guess, made by putting other elements into another crystal's structure, with its cell estimated from like compounds, by learned potentials and a fit to DFT's volumes"}, "ground_state": {"method": "r²SCAN+rVV10", "program": "dft", "energy_above_hull_meV_per_atom": 4, "magnetic_order": "none"}, "notes_on_the_results": {"notes": ["The remaining notes are on the crystal's structure and ground state.", "At its size, the gap in r²SCAN+rVV10 is typically 20 to 40% too narrow, by our tests, and can be under half the real one."]}, "run_times": {"this_property": ["r²SCAN+rVV10 single point with electric field gradients (12 atoms, 100 k-points): 58 s on 4 vCPUs (Intel Xeon)."]}}